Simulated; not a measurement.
{"formula": "MoOF2", "space_group": "I4/m", "property": "electric field gradients and quadrupole couplings", "method": {"name": "r²SCAN+U (U = 2.7 eV on Mo)", "program": "dft", "known_error": "In our tests on 74 crystals, none a known magnet or with a U, 83 quadrupole couplings lay typically 10% from the measured ones, but small ones can be far off, and in four salts with nearly degenerate d orbitals Fe's Mössbauer splittings were mostly 1.6 to 3 times too large."}, "notes": ["The gradients are for atoms at rest. Vzz is the tensor's principal value of largest size. A coupling is the size of eQVzz/h, for the isotope's tabulated quadrupole moment Q (Stone, IAEA, INDC(NDS)-0833, 2021). A site's number counts its element's sites in the structure's order.", "The gradients are those of the magnetic state, whose order, uneven filling of the orbitals or slight distortion can give a site a gradient or an asymmetry that the structure's symmetry forbids. Where it makes a site's atoms differ, the largest is given. An NQR line leaves out the hyperfine field of that order, which would split it.", "The remaining notes are on the crystal's structure and ground state.", "The gap in r²SCAN+U may be too narrow, but a U on Mo or W can also open a gap in a crystal that is really a metal.", "r²SCAN+U can choose the wrong magnetic order, or give one to a crystal that really has none."], "caution": "The crystal's structure or ground state is in some doubt; see the notes after the results.", "values": {"sites": {"Mo1": {"Vzz_1e21_V_per_m2": -30.4, "asymmetry": 0.0, "isotope": "95Mo", "quadrupole_coupling_size_MHz": 16.2, "highest_NQR_line_MHz": 4.85}, "Mo2": {"Vzz_1e21_V_per_m2": -16.3, "asymmetry": 0.0, "isotope": "95Mo", "quadrupole_coupling_size_MHz": 8.67, "highest_NQR_line_MHz": 2.6}, "O": {"Vzz_1e21_V_per_m2": -0.6, "asymmetry": 0.0, "Vzz_axis": "along c (towards a neighbouring Mo)", "isotope": "17O", "quadrupole_coupling_size_MHz": 0.371, "highest_NQR_line_MHz": 0.111}, "F": {"Vzz_1e21_V_per_m2": 13.4, "asymmetry": 0.2}}}, "structure": {"cell": {"a": 5.618, "c": 7.635}, "sites": [["Mo", "2a", 0, 0, 0], ["Mo", "2b", 0, 0, 0.5], ["O", "4e", 0, 0, 0.2374], ["F", "8h", 0.1835, 0.3111, 0]], "relaxed_in": "r²SCAN+U (U = 2.7 eV on Mo)", "starting_structure": "a calculated one, made by putting other elements into a structure from the Materials Project or the Crystallography Open Database and relaxing it with the learned potential PET-OMat"}, "ground_state": {"method": "r²SCAN+U", "program": "dft", "energy_above_hull_meV_per_atom": 25, "magnetic_order": "antiferromagnetic"}, "notes_on_the_results": {"notes": ["By Löwdin's projections, O's p orbital along the axis of Vzz holds 1.61 electrons, and the two across it 1.62 each on average. These counts move charge from anions to cations, so they compare only between sites with like neighbours, and to about 0.03 electron. In our tests an imbalance of under 0.2 electron followed the gradient poorly.", "The remaining notes are on the crystal's structure and ground state.", "The crystal's relaxation began in space group I4/mcm with 8 atoms in the primitive cell, and didn't keep that symmetry.", "The electrons with a U may settle in several states, and this is the lowest that a search found in this cell.", "Its ground state comes from a second relaxation, in which the O atoms of its straight chains began nearer to every second metal ion. That ends lower than the starting structure does, whose symmetry keeps those ions alike.", "The crystal is very soft against one strain, or unstable, and these values are for it with its symmetry kept."]}, "run_times": {"this_property": ["r²SCAN+U single point with electric field gradients (16 atoms, 150 k-points, spin-polarised): 19 s on 16 vCPUs (Intel Xeon).", "r²SCAN+U single point (16 atoms, 150 k-points, spin-polarised): 16 s on 16 vCPUs (Intel Xeon).", "Together these used 9.3 vCPU-minutes."]}}